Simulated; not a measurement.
{"material": "amorphous Nb₀.₆Y₀.₄O₁.₈N₀.₂ on 4H-SiC", "family": "amorphous insulators on GaN and silicon carbide", "design": {"channel": "4H-SiC", "host": "Nb", "guest": "Y", "share": 0.4, "nitrogen": 0.1}, "what": "one periodic stack of amorphous Nb₀.₆Y₀.₄O₁.₈N₀.₂ and 4H-SiC(0001), with two interfaces", "formula": "Nb19Y13C120H24N8O67Si120", "method": "Quenched from the melt with the learned potential PET-MAD, and partly relaxed in r²SCAN with the channel's inner planes held. The barriers use this stack's line-up, HSE06 edges for the channel, and dielectric-dependent PBE0 edges for the vibrating glass. The channel is two mirrored halves, whose backs are capped with hydrogen and face each other across a gap.", "check_against_measurements": {"summary": "Barriers for holes were compared with 18 photoemission values from three groups, mostly of simple oxides on GaN. A change of insulator within one group's values was 0.63 eV off, against 1.03 eV for predicting no change, but among the metal oxides alone it was hardly better than predicting no change. Barriers for electrons failed the same check (1.6 eV off, no better than no change), and oxynitrides, the interface's own dipole and the other properties are unchecked.", "properties": {"barrier for holes": {"bar": "missed, with an error in a change of 0.63 eV, where 0.5 was allowed and predicting no change gives 1.03", "least_change_taken_as_resolved": "0.65 eV"}}, "failed": {"barrier for electrons": "an error in a change of 1.63 eV, against a bar of 0.50 and 1.60 for predicting no change"}}, "known_limit": "Against 12 measured cases on GaN and SiC, ten of this method's conduction edges were within about 0.8 eV, as often high as low. MgO's was about 3 eV too low, and that of an oxide of Al and Ti 1.5 eV too high. So a change in the barrier for electrons between insulators was no better than predicting none.", "caveats": ["By our own rule, a cell is partly crystallised if its cations' strongest Bragg peak is over half a perfect crystal's. Glassy ones have 0.15 to 0.4 of it, and some lie between.", "The hybrid's gaps of these glasses can miss those of real films by about 2 eV either way. Silica's is 9.9 eV against a measured 8.9 (Afanas'ev and Stesmans, 2000), and MgO's barriers on GaN are 2.3 eV for holes and 0.1 for electrons, against a measured 1.2 and 2.8 (Supardan and colleagues, 2019)."], "quench_ps": 13.8, "partly_crystallised": false, "strongest_bragg_peak_of_the_cations": 0.351, "barriers_ev": {"electrons": -0.497, "holes": 1.974}, "r2scan_gap_at_one_k_point_ev": 1.815, "largest_force_left_ev_angstrom": 0.472, "structure_from_learned_potential": {"lattice_angstrom": [[9.228, 5.328, 0.0], [-9.228, 5.328, 0.0], [0.0, 0.0, 44.463]], "sites_fractional": [["Si", 0.0039, 0.5018, 0.6166], ["Si", 0.1646, 0.8361, 0.6181], ["Si", 0.9985, 0.9996, 0.6183], ["Si", 0.171, 0.3411, 0.6175], ["Si", 0.3369, 0.6748, 0.6148], ["Si", 0.3365, 0.1713, 0.6178], ["Si", 0.5045, 0.5054, 0.6146], ["Si", 0.6717, 0.8362, 0.6155], ["Si", 0.5014, 0.9992, 0.6185], ["Si", 0.666, 0.3321, 0.615], ["Si", 0.8335, 0.6615, 0.617], ["Si", 0.8339, 0.1686, 0.6172], ["C", 0.1673, 0.6703, 0.6025], ["C", 0.3345, 0.0024, 0.6038], ["C", 0.1674, 0.1696, 0.6044], ["C", 0.3355, 0.5049, 0.6023], ["C", 0.5034, 0.8367, 0.6018], ["C", 0.5009, 0.3354, 0.602], ["C", 0.6713, 0.6681, 0.6018], ["C", 0.8373, 0.0043, 0.6022], ["C", 0.6661, 0.1656, 0.6028], ["C", 0.8354, 0.4981, 0.602], ["C", 0.9978, 0.8333, 0.6033], ["C", 0.0032, 0.3355, 0.6029], ["Si", 0.1665, 0.6675, 0.5599], ["Si", 0.3336, 0.0005, 0.5607], ["Si", 0.1663, 0.1669, 0.5606], ["Si", 0.3332, 0.5006, 0.5595], ["Si", 0.5005, 0.8343, 0.5596], ["Si", 0.4999, 0.3331, 0.5595], ["Si", 0.6679, 0.667, 0.5595], ["Si", 0.8344, 0.001, 0.56], ["Si", 0.6662, 0.1659, 0.5601], ["Si", 0.8339, 0.4998, 0.5596], ["Si", 0.9994, 0.8335, 0.5604], ["Si", 0.0006, 0.3335, 0.5601], ["C", 0.1667, 0.5, 0.5457], ["C", 0.3333, 0.8333, 0.5457], ["C", 0.1667, 1.0, 0.5457], ["C", 0.3333, 0.3333, 0.5457], ["C", 0.5, 0.6667, 0.5457], ["C", 0.5, 0.1667, 0.5457], ["C", 0.6667, 0.5, 0.5457], ["C", 0.8333, 0.8333, 0.5457], ["C", 0.6667, 1.0, 0.5457], ["C", 0.8333, 0.3333, 0.5457], ["C", 0.0, 0.6667, 0.5457], ["C", 0.0, 0.1667, 0.5457], ["Si", 0.1667, 0.5, 0.5031], ["Si", 0.3333, 0.8333, 0.5031], ["Si", 0.1667, 1.0, 0.5031], ["Si", 0.3333, 0.3333, 0.5031], ["Si", 0.5, 0.6667, 0.5031], ["Si", 0.5, 0.1667, 0.5031], ["Si", 0.6667, 0.5, 0.5031], ["Si", 0.8333, 0.8333, 0.5031], ["Si", 0.6667, 1.0, 0.5031], ["Si", 0.8333, 0.3333, 0.5031], ["Si", 0.0, 0.6667, 0.5031], ["Si", 0.0, 0.1667, 0.5031], ["C", 0.1667, 0.6667, 0.4889], ["C", 0.3333, 0.0, 0.4889], ["C", 0.1667, 0.1667, 0.4889], ["C", 0.3333, 0.5, 0.4889], ["C", 0.5, 0.8333, 0.4889], ["C", 0.5, 0.3333, 0.4889], ["C", 0.6667, 0.6667, 0.4889], ["C", 0.8333, 0.0, 0.4889], ["C", 0.6667, 0.1667, 0.4889], ["C", 0.8333, 0.5, 0.4889], ["C", 0.0, 0.8333, 0.4889], ["C", 0.0, 0.3333, 0.4889], ["Si", 0.1667, 0.6667, 0.4464], ["Si", 0.3333, 0.0, 0.4464], ["Si", 0.1667, 0.1667, 0.4464], ["Si", 0.3333, 0.5, 0.4464], ["Si", 0.5, 0.8333, 0.4464], ["Si", 0.5, 0.3333, 0.4464], ["Si", 0.6667, 0.6667, 0.4464], ["Si", 0.8333, 0.0, 0.4464], ["Si", 0.6667, 0.1667, 0.4464], ["Si", 0.8333, 0.5, 0.4464], ["Si", 0.0, 0.8333, 0.4464], ["Si", 0.0, 0.3333, 0.4464], ["C", 1.0, 0.5, 0.4324], ["C", 0.1667, 0.8333, 0.4324], ["C", 0.0, 0.0, 0.4324], ["C", 0.1667, 0.3333, 0.4324], ["C", 0.3333, 0.6667, 0.4324], ["C", 0.3333, 0.1667, 0.4324], ["C", 0.5, 0.5, 0.4324], ["C", 0.6667, 0.8333, 0.4324], ["C", 0.5, 1.0, 0.4324], ["C", 0.6667, 0.3333, 0.4324], ["C", 0.8333, 0.6667, 0.4324], ["C", 0.8333, 0.1667, 0.4324], ["Si", 1.0, 0.5, 0.3898], ["Si", 0.1667, 0.8333, 0.3898], ["Si", 0.0, 0.0, 0.3898], ["Si", 0.1667, 0.3333, 0.3898], ["Si", 0.3333, 0.6667, 0.3898], ["Si", 0.3333, 0.1667, 0.3898], ["Si", 0.5, 0.5, 0.3898], ["Si", 0.6667, 0.8333, 0.3898], ["Si", 0.5, 1.0, 0.3898], ["Si", 0.6667, 0.3333, 0.3898], ["Si", 0.8333, 0.6667, 0.3898], ["Si", 0.8333, 0.1667, 0.3898], ["C", 0.1667, 0.6667, 0.3756], ["C", 0.3333, 0.0, 0.3756], ["C", 0.1667, 0.1667, 0.3756], ["C", 0.3333, 0.5, 0.3756], ["C", 0.5, 0.8333, 0.3756], ["C", 0.5, 0.3333, 0.3756], ["C", 0.6667, 0.6667, 0.3756], ["C", 0.8333, 0.0, 0.3756], ["C", 0.6667, 0.1667, 0.3756], ["C", 0.8333, 0.5, 0.3756], ["C", 0.0, 0.8333, 0.3756], ["C", 0.0, 0.3333, 0.3756], ["H", 0.1667, 0.6667, 0.3516], ["H", 0.3333, 0.0, 0.3516], ["H", 0.1667, 0.1667, 0.3516], ["H", 0.3333, 0.5, 0.3516], ["H", 0.5, 0.8333, 0.3516], ["H", 0.5, 0.3333, 0.3516], ["H", 0.6667, 0.6667, 0.3516], ["H", 0.8333, 0.0, 0.3516], ["H", 0.6667, 0.1667, 0.3516], ["H", 0.8333, 0.5, 0.3516], ["H", 0.0, 0.8333, 0.3516], ["H", 0.0, 0.3333, 0.3516], ["Si", 0.9947, 0.4959, 0.0001], ["Si", 0.1618, 0.8323, 0.0008], ["Si", 0.9966, 0.0012, 0.9983], ["Si", 0.1658, 0.3332, 0.0005], ["Si", 0.3305, 0.6637, 0.0001], ["Si", 0.3312, 0.1659, 0.0007], ["Si", 0.4972, 0.4986, 0.9982], ["Si", 0.6642, 0.834, 0.0], ["Si", 0.4931, 0.9927, 0.9992], ["Si", 0.6639, 0.3319, 0.0013], ["Si", 0.8331, 0.6686, 0.9992], ["Si", 0.8288, 0.1645, 0.998], ["C", 0.1627, 0.6639, 0.0137], ["C", 0.3302, 0.9984, 0.0142], ["C", 0.1648, 0.1662, 0.0141], ["C", 0.3322, 0.4995, 0.0143], ["C", 0.4954, 0.8299, 0.0145], ["C", 0.4983, 0.3331, 0.0142], ["C", 0.6651, 0.6652, 0.0132], ["C", 0.831, 0.0013, 0.0138], ["C", 0.6619, 0.1624, 0.0132], ["C", 0.8314, 0.5005, 0.0141], ["C", 0.9971, 0.8342, 0.0138], ["C", 0.9965, 0.3304, 0.0137], ["Si", 0.166, 0.666, 0.0565], ["Si", 0.333, 0.9998, 0.0566], ["Si", 0.166, 0.1664, 0.0564], ["Si", 0.3336, 0.5002, 0.0565], ["Si", 0.4992, 0.8327, 0.0566], ["Si", 0.4997, 0.3337, 0.0565], ["Si", 0.6664, 0.6662, 0.056], ["Si", 0.8332, 0.0007, 0.0561], ["Si", 0.6658, 0.1652, 0.0561], ["Si", 0.8332, 0.5006, 0.0566], ["Si", 0.9992, 0.8337, 0.0563], ["Si", 0.9992, 0.3323, 0.0563], ["C", 0.1667, 0.5, 0.0707], ["C", 0.3333, 0.8333, 0.0707], ["C", 0.1667, 1.0, 0.0707], ["C", 0.3333, 0.3333, 0.0707], ["C", 0.5, 0.6667, 0.0707], ["C", 0.5, 0.1667, 0.0707], ["C", 0.6667, 0.5, 0.0707], ["C", 0.8333, 0.8333, 0.0707], ["C", 0.6667, 1.0, 0.0707], ["C", 0.8333, 0.3333, 0.0707], ["C", 0.0, 0.6667, 0.0707], ["C", 0.0, 0.1667, 0.0707], ["Si", 0.1667, 0.5, 0.1133], ["Si", 0.3333, 0.8333, 0.1133], ["Si", 0.1667, 1.0, 0.1133], ["Si", 0.3333, 0.3333, 0.1133], ["Si", 0.5, 0.6667, 0.1133], ["Si", 0.5, 0.1667, 0.1133], ["Si", 0.6667, 0.5, 0.1133], ["Si", 0.8333, 0.8333, 0.1133], ["Si", 0.6667, 1.0, 0.1133], ["Si", 0.8333, 0.3333, 0.1133], ["Si", 0.0, 0.6667, 0.1133], ["Si", 0.0, 0.1667, 0.1133], ["C", 0.1667, 0.6667, 0.1274], ["C", 0.3333, 0.0, 0.1274], ["C", 0.1667, 0.1667, 0.1274], ["C", 0.3333, 0.5, 0.1274], ["C", 0.5, 0.8333, 0.1274], ["C", 0.5, 0.3333, 0.1274], ["C", 0.6667, 0.6667, 0.1274], ["C", 0.8333, 0.0, 0.1274], ["C", 0.6667, 0.1667, 0.1274], ["C", 0.8333, 0.5, 0.1274], ["C", 0.0, 0.8333, 0.1274], ["C", 0.0, 0.3333, 0.1274], ["Si", 0.1667, 0.6667, 0.1699], ["Si", 0.3333, 0.0, 0.1699], ["Si", 0.1667, 0.1667, 0.1699], ["Si", 0.3333, 0.5, 0.1699], ["Si", 0.5, 0.8333, 0.1699], ["Si", 0.5, 0.3333, 0.1699], ["Si", 0.6667, 0.6667, 0.1699], ["Si", 0.8333, 0.0, 0.1699], ["Si", 0.6667, 0.1667, 0.1699], ["Si", 0.8333, 0.5, 0.1699], ["Si", 0.0, 0.8333, 0.1699], ["Si", 0.0, 0.3333, 0.1699], ["C", 1.0, 0.5, 0.1839], ["C", 0.1667, 0.8333, 0.1839], ["C", 0.0, 0.0, 0.1839], ["C", 0.1667, 0.3333, 0.1839], ["C", 0.3333, 0.6667, 0.1839], ["C", 0.3333, 0.1667, 0.1839], ["C", 0.5, 0.5, 0.1839], ["C", 0.6667, 0.8333, 0.1839], ["C", 0.5, 1.0, 0.1839], ["C", 0.6667, 0.3333, 0.1839], ["C", 0.8333, 0.6667, 0.1839], ["C", 0.8333, 0.1667, 0.1839], ["Si", 1.0, 0.5, 0.2265], ["Si", 0.1667, 0.8333, 0.2265], ["Si", 0.0, 0.0, 0.2265], ["Si", 0.1667, 0.3333, 0.2265], ["Si", 0.3333, 0.6667, 0.2265], ["Si", 0.3333, 0.1667, 0.2265], ["Si", 0.5, 0.5, 0.2265], ["Si", 0.6667, 0.8333, 0.2265], ["Si", 0.5, 1.0, 0.2265], ["Si", 0.6667, 0.3333, 0.2265], ["Si", 0.8333, 0.6667, 0.2265], ["Si", 0.8333, 0.1667, 0.2265], ["C", 0.1667, 0.6667, 0.2407], ["C", 0.3333, 0.0, 0.2407], ["C", 0.1667, 0.1667, 0.2407], ["C", 0.3333, 0.5, 0.2407], ["C", 0.5, 0.8333, 0.2407], ["C", 0.5, 0.3333, 0.2407], ["C", 0.6667, 0.6667, 0.2407], ["C", 0.8333, 0.0, 0.2407], ["C", 0.6667, 0.1667, 0.2407], ["C", 0.8333, 0.5, 0.2407], ["C", 0.0, 0.8333, 0.2407], ["C", 0.0, 0.3333, 0.2407], ["H", 0.1667, 0.6667, 0.2648], ["H", 0.3333, 0.0, 0.2648], ["H", 0.1667, 0.1667, 0.2648], ["H", 0.3333, 0.5, 0.2648], ["H", 0.5, 0.8333, 0.2648], ["H", 0.5, 0.3333, 0.2648], ["H", 0.6667, 0.6667, 0.2648], ["H", 0.8333, 0.0, 0.2648], ["H", 0.6667, 0.1667, 0.2648], ["H", 0.8333, 0.5, 0.2648], ["H", 0.0, 0.8333, 0.2648], ["H", 0.0, 0.3333, 0.2648], ["O", 0.8979, 0.9686, 0.7874], ["O", 0.1643, 0.8313, 0.9639], ["O", 0.6801, 0.3369, 0.9645], ["O", 0.8019, 0.8426, 0.9145], ["Nb", 0.3789, 0.3597, 0.6784], ["Nb", 0.6002, 0.9267, 0.7909], ["O", 0.6577, 0.8379, 0.9643], ["Nb", 0.4632, 0.4146, 0.8053], ["Y", 0.55, 0.6915, 0.9296], ["O", 0.7661, 0.398, 0.7685], ["O", 0.1102, 0.5419, 0.7154], ["Nb", 0.8336, 0.4501, 0.6764], ["O", 0.5675, 0.77, 0.7698], ["O", 0.8633, 0.5785, 0.7105], ["O", 0.1651, 0.2033, 0.9139], ["O", 0.8394, 0.1777, 0.6537], ["O", 0.9712, 0.2261, 0.8139], ["O", 0.9994, 0.5163, 0.8199], ["O", 0.0039, 0.6486, 0.7634], ["O", 0.6689, 0.3383, 0.6525], ["Y", 0.9899, 0.5301, 0.8708], ["N", 0.4812, 0.4862, 0.9598], ["O", 0.5003, 0.3816, 0.8453], ["Y", 0.2367, 0.2972, 0.8672], ["O", 0.805, 0.3213, 0.7107], ["O", 0.8258, 0.1761, 0.9606], ["O", 0.3357, 0.6878, 0.6527], ["N", 0.3398, 0.9856, 0.9079], ["O", 0.6877, 0.9741, 0.8294], ["O", 0.4962, 0.3958, 0.714], ["O", 0.387, 0.5829, 0.7016], ["Nb", 0.3431, 0.3168, 0.9364], ["O", 0.4509, 0.2576, 0.7833], ["O", 0.4565, 0.9677, 0.7814], ["Nb", 0.6401, 0.4186, 0.8828], ["N", 0.0111, 0.5021, 0.6566], ["O", 0.3839, 0.4389, 0.7621], ["O", 0.1917, 0.9492, 0.7811], ["O", 0.828, 0.2973, 0.8582], ["O", 0.2819, 0.3986, 0.8163], ["Nb", 0.213, 0.5401, 0.6806], ["Y", 0.5478, 0.8261, 0.6869], ["Y", 0.21, 0.9248, 0.8642], ["O", 0.9974, 0.8168, 0.8257], ["N", 0.1718, 0.6524, 0.9135], ["O", 0.3351, 0.1767, 0.9637], ["O", 0.9804, 0.3447, 0.9141], ["O", 0.6404, 0.5684, 0.7909], ["O", 0.4695, 0.6712, 0.8501], ["O", 0.0189, 0.3709, 0.766], ["O", 0.1549, 0.8393, 0.6544], ["O", 0.7276, 0.0529, 0.8907], ["Nb", 0.3281, 0.6504, 0.8735], ["O", 0.9916, 0.1335, 0.8707], ["O", 0.9203, 0.1119, 0.7287], ["Y", 0.5829, 0.1831, 0.7554], ["O", 0.1753, 0.345, 0.9634], ["O", 0.9836, 0.4795, 0.963], ["Nb", 0.8626, 0.7103, 0.9193], ["O", 0.1447, 0.1719, 0.7707], ["Y", 0.2413, 0.8157, 0.7507], ["Nb", 0.3028, 0.8407, 0.9356], ["O", 0.5015, 0.5069, 0.6515], ["Nb", 0.8453, 0.1413, 0.8503], ["Y", 0.9314, 0.8023, 0.69], ["Nb", 0.5357, 0.0335, 0.8906], ["Y", 0.9897, 0.166, 0.6826], ["O", 0.4675, 0.0322, 0.8542], ["O", 0.7335, 0.0996, 0.7702], ["Nb", 0.1343, 0.466, 0.8058], ["O", 0.6554, 0.5843, 0.9017], ["N", 0.8283, 0.4982, 0.9103], ["Nb", 0.0817, 0.9909, 0.8042], ["O", 0.0182, 0.7844, 0.8936], ["O", 0.2097, 0.2521, 0.71], ["O", 0.8462, 0.6764, 0.9619], ["O", 0.7226, 0.7834, 0.7102], ["O", 0.386, 0.1298, 0.7308], ["N", 0.3183, 0.5016, 0.9075], ["O", 0.1997, 0.1008, 0.8373], ["Y", 0.8555, 0.595, 0.8048], ["O", 0.6353, 0.2391, 0.9047], ["Y", 0.5868, 0.6145, 0.74], ["Nb", 0.3154, 0.2543, 0.7445], ["O", 0.4975, 0.9861, 0.6552], ["Nb", 0.9294, 0.4761, 0.7422], ["Y", 0.3236, 0.989, 0.6857], ["O", 0.6791, 0.8369, 0.6511], ["Y", 0.927, 0.0861, 0.924], ["O", 0.4367, 0.3162, 0.8996], ["O", 0.8324, 0.6345, 0.6539], ["O", 0.9947, 0.9975, 0.656], ["O", 0.413, 0.8846, 0.7156], ["O", 0.1626, 0.4659, 0.8558], ["O", 0.994, 0.0086, 0.9625], ["Nb", 0.1646, 0.4925, 0.9325], ["O", 0.1298, 0.8736, 0.7151], ["O", 0.4675, 0.9665, 0.9628], ["N", 0.1871, 0.3669, 0.6586], ["O", 0.2246, 0.7355, 0.8554], ["Nb", 0.9461, 0.1508, 0.7685], ["N", 0.3496, 0.1969, 0.6571], ["O", 0.3209, 0.6582, 0.9625], ["Nb", 0.8079, 0.3422, 0.9343], ["O", 0.4606, 0.8211, 0.9046], ["O", 0.2482, 0.6294, 0.7861], ["O", 0.7777, 0.5182, 0.8519]]}, "structure_after_r2scan": {"lattice_angstrom": [[9.228, 5.328, 0.0], [-9.228, 5.328, 0.0], [0.0, 0.0, 44.463]], "sites_fractional": [["Si", 0.004, 0.5031, 0.6153], ["Si", 0.1644, 0.837, 0.6178], ["Si", 0.9966, 0.9989, 0.6186], ["Si", 0.1673, 0.3384, 0.6173], ["Si", 0.3354, 0.6735, 0.6149], ["Si", 0.3347, 0.17, 0.6177], ["Si", 0.5027, 0.5044, 0.6143], ["Si", 0.6696, 0.8354, 0.6162], ["Si", 0.4999, 0.9981, 0.6186], ["Si", 0.6656, 0.3316, 0.6147], ["Si", 0.833, 0.6614, 0.6165], ["Si", 0.8324, 0.1675, 0.6162], ["C", 0.1679, 0.6717, 0.6021], ["C", 0.3341, 0.0023, 0.6037], ["C", 0.1655, 0.168, 0.6043], ["C", 0.3336, 0.5036, 0.6022], ["C", 0.5024, 0.8356, 0.6021], ["C", 0.5002, 0.3349, 0.602], ["C", 0.6701, 0.6681, 0.6021], ["C", 0.8351, 0.0022, 0.6023], ["C", 0.6644, 0.1647, 0.6025], ["C", 0.8342, 0.498, 0.6015], ["C", 0.9972, 0.8333, 0.6032], ["C", 0.0014, 0.3351, 0.6022], ["Si", 0.1667, 0.6679, 0.5597], ["Si", 0.3336, 0.0005, 0.5606], ["Si", 0.1659, 0.1665, 0.5607], ["Si", 0.3328, 0.5004, 0.5596], ["Si", 0.5004, 0.8341, 0.5598], ["Si", 0.4998, 0.3329, 0.5596], ["Si", 0.6678, 0.6672, 0.5597], ["Si", 0.8339, 0.0002, 0.56], ["Si", 0.6656, 0.1655, 0.56], ["Si", 0.8337, 0.4996, 0.5594], ["Si", 0.9992, 0.8336, 0.5604], ["Si", 0.0005, 0.3334, 0.5598], ["C", 0.1667, 0.5, 0.5457], ["C", 0.3333, 0.8333, 0.5457], ["C", 0.1667, 1.0, 0.5457], ["C", 0.3333, 0.3333, 0.5457], ["C", 0.5, 0.6667, 0.5457], ["C", 0.5, 0.1667, 0.5457], ["C", 0.6667, 0.5, 0.5457], ["C", 0.8333, 0.8333, 0.5457], ["C", 0.6667, 1.0, 0.5457], ["C", 0.8333, 0.3333, 0.5457], ["C", 0.0, 0.6667, 0.5457], ["C", 0.0, 0.1667, 0.5457], ["Si", 0.1667, 0.5, 0.5031], ["Si", 0.3333, 0.8333, 0.5031], ["Si", 0.1667, 1.0, 0.5031], ["Si", 0.3333, 0.3333, 0.5031], ["Si", 0.5, 0.6667, 0.5031], ["Si", 0.5, 0.1667, 0.5031], ["Si", 0.6667, 0.5, 0.5031], ["Si", 0.8333, 0.8333, 0.5031], ["Si", 0.6667, 1.0, 0.5031], ["Si", 0.8333, 0.3333, 0.5031], ["Si", 0.0, 0.6667, 0.5031], ["Si", 0.0, 0.1667, 0.5031], ["C", 0.1667, 0.6667, 0.4889], ["C", 0.3333, 0.0, 0.4889], ["C", 0.1667, 0.1667, 0.4889], ["C", 0.3333, 0.5, 0.4889], ["C", 0.5, 0.8333, 0.4889], ["C", 0.5, 0.3333, 0.4889], ["C", 0.6667, 0.6667, 0.4889], ["C", 0.8333, 0.0, 0.4889], ["C", 0.6667, 0.1667, 0.4889], ["C", 0.8333, 0.5, 0.4889], ["C", 0.0, 0.8333, 0.4889], ["C", 0.0, 0.3333, 0.4889], ["Si", 0.1667, 0.6667, 0.4464], ["Si", 0.3333, 0.0, 0.4464], ["Si", 0.1667, 0.1667, 0.4464], ["Si", 0.3333, 0.5, 0.4464], ["Si", 0.5, 0.8333, 0.4464], ["Si", 0.5, 0.3333, 0.4464], ["Si", 0.6667, 0.6667, 0.4464], ["Si", 0.8333, 0.0, 0.4464], ["Si", 0.6667, 0.1667, 0.4464], ["Si", 0.8333, 0.5, 0.4464], ["Si", 0.0, 0.8333, 0.4464], ["Si", 0.0, 0.3333, 0.4464], ["C", 1.0, 0.5, 0.4324], ["C", 0.1667, 0.8333, 0.4324], ["C", 0.0, 0.0, 0.4324], ["C", 0.1667, 0.3333, 0.4324], ["C", 0.3333, 0.6667, 0.4324], ["C", 0.3333, 0.1667, 0.4324], ["C", 0.5, 0.5, 0.4324], ["C", 0.6667, 0.8333, 0.4324], ["C", 0.5, 1.0, 0.4324], ["C", 0.6667, 0.3333, 0.4324], ["C", 0.8333, 0.6667, 0.4324], ["C", 0.8333, 0.1667, 0.4324], ["Si", 1.0, 0.5, 0.3898], ["Si", 0.1667, 0.8333, 0.3898], ["Si", 0.0, 0.0, 0.3898], ["Si", 0.1667, 0.3333, 0.3898], ["Si", 0.3333, 0.6667, 0.3898], ["Si", 0.3333, 0.1667, 0.3898], ["Si", 0.5, 0.5, 0.3898], ["Si", 0.6667, 0.8333, 0.3898], ["Si", 0.5, 1.0, 0.3898], ["Si", 0.6667, 0.3333, 0.3898], ["Si", 0.8333, 0.6667, 0.3898], ["Si", 0.8333, 0.1667, 0.3898], ["C", 0.1667, 0.6667, 0.3756], ["C", 0.3333, 0.0, 0.3756], ["C", 0.1667, 0.1667, 0.3756], ["C", 0.3333, 0.5, 0.3756], ["C", 0.5, 0.8333, 0.3756], ["C", 0.5, 0.3333, 0.3756], ["C", 0.6667, 0.6667, 0.3756], ["C", 0.8333, 0.0, 0.3756], ["C", 0.6667, 0.1667, 0.3756], ["C", 0.8333, 0.5, 0.3756], ["C", 0.0, 0.8333, 0.3756], ["C", 0.0, 0.3333, 0.3756], ["H", 0.1667, 0.6667, 0.3516], ["H", 0.3333, 0.0, 0.3516], ["H", 0.1667, 0.1667, 0.3516], ["H", 0.3333, 0.5, 0.3516], ["H", 0.5, 0.8333, 0.3516], ["H", 0.5, 0.3333, 0.3516], ["H", 0.6667, 0.6667, 0.3516], ["H", 0.8333, 0.0, 0.3516], ["H", 0.6667, 0.1667, 0.3516], ["H", 0.8333, 0.5, 0.3516], ["H", 0.0, 0.8333, 0.3516], ["H", 0.0, 0.3333, 0.3516], ["Si", 0.9979, 0.4971, 0.0004], ["Si", 0.1641, 0.8326, 0.0006], ["Si", 0.9993, 0.0012, 0.9987], ["Si", 0.1682, 0.3343, 0.0009], ["Si", 0.333, 0.6644, 1.0], ["Si", 0.3332, 0.1655, 0.0016], ["Si", 0.4993, 0.4991, 0.9985], ["Si", 0.6664, 0.8348, 1.0], ["Si", 0.4951, 0.9927, 0.9994], ["Si", 0.6661, 0.3319, 0.0011], ["Si", 0.8344, 0.6686, 0.9998], ["Si", 0.8315, 0.165, 0.9981], ["C", 0.1653, 0.6649, 0.0134], ["C", 0.332, 0.9982, 0.0141], ["C", 0.1667, 0.1669, 0.0141], ["C", 0.3342, 0.5004, 0.0143], ["C", 0.4977, 0.8303, 0.0144], ["C", 0.5007, 0.3334, 0.0141], ["C", 0.6666, 0.666, 0.0132], ["C", 0.8333, 0.0015, 0.0136], ["C", 0.6638, 0.1626, 0.0129], ["C", 0.8333, 0.5004, 0.0139], ["C", 0.9996, 0.8343, 0.0138], ["C", 0.9986, 0.3311, 0.0136], ["Si", 0.1664, 0.6661, 0.0565], ["Si", 0.3331, 0.9995, 0.0567], ["Si", 0.1662, 0.1665, 0.0566], ["Si", 0.334, 0.5005, 0.0566], ["Si", 0.4994, 0.8326, 0.0566], ["Si", 0.5003, 0.3338, 0.0566], ["Si", 0.6664, 0.6662, 0.0561], ["Si", 0.8335, 0.0007, 0.0561], ["Si", 0.6659, 0.1651, 0.0561], ["Si", 0.8334, 0.5004, 0.0566], ["Si", 0.9997, 0.8337, 0.0564], ["Si", 0.9994, 0.3323, 0.0564], ["C", 0.1667, 0.5, 0.0707], ["C", 0.3333, 0.8333, 0.0707], ["C", 0.1667, 1.0, 0.0707], ["C", 0.3333, 0.3333, 0.0707], ["C", 0.5, 0.6667, 0.0707], ["C", 0.5, 0.1667, 0.0707], ["C", 0.6667, 0.5, 0.0707], ["C", 0.8333, 0.8333, 0.0707], ["C", 0.6667, 1.0, 0.0707], ["C", 0.8333, 0.3333, 0.0707], ["C", 0.0, 0.6667, 0.0707], ["C", 0.0, 0.1667, 0.0707], ["Si", 0.1667, 0.5, 0.1133], ["Si", 0.3333, 0.8333, 0.1133], ["Si", 0.1667, 1.0, 0.1133], ["Si", 0.3333, 0.3333, 0.1133], ["Si", 0.5, 0.6667, 0.1133], ["Si", 0.5, 0.1667, 0.1133], ["Si", 0.6667, 0.5, 0.1133], ["Si", 0.8333, 0.8333, 0.1133], ["Si", 0.6667, 1.0, 0.1133], ["Si", 0.8333, 0.3333, 0.1133], ["Si", 0.0, 0.6667, 0.1133], ["Si", 0.0, 0.1667, 0.1133], ["C", 0.1667, 0.6667, 0.1274], ["C", 0.3333, 0.0, 0.1274], ["C", 0.1667, 0.1667, 0.1274], ["C", 0.3333, 0.5, 0.1274], ["C", 0.5, 0.8333, 0.1274], ["C", 0.5, 0.3333, 0.1274], ["C", 0.6667, 0.6667, 0.1274], ["C", 0.8333, 0.0, 0.1274], ["C", 0.6667, 0.1667, 0.1274], ["C", 0.8333, 0.5, 0.1274], ["C", 0.0, 0.8333, 0.1274], ["C", 0.0, 0.3333, 0.1274], ["Si", 0.1667, 0.6667, 0.1699], ["Si", 0.3333, 0.0, 0.1699], ["Si", 0.1667, 0.1667, 0.1699], ["Si", 0.3333, 0.5, 0.1699], ["Si", 0.5, 0.8333, 0.1699], ["Si", 0.5, 0.3333, 0.1699], ["Si", 0.6667, 0.6667, 0.1699], ["Si", 0.8333, 0.0, 0.1699], ["Si", 0.6667, 0.1667, 0.1699], ["Si", 0.8333, 0.5, 0.1699], ["Si", 0.0, 0.8333, 0.1699], ["Si", 0.0, 0.3333, 0.1699], ["C", 1.0, 0.5, 0.1839], ["C", 0.1667, 0.8333, 0.1839], ["C", 0.0, 0.0, 0.1839], ["C", 0.1667, 0.3333, 0.1839], ["C", 0.3333, 0.6667, 0.1839], ["C", 0.3333, 0.1667, 0.1839], ["C", 0.5, 0.5, 0.1839], ["C", 0.6667, 0.8333, 0.1839], ["C", 0.5, 1.0, 0.1839], ["C", 0.6667, 0.3333, 0.1839], ["C", 0.8333, 0.6667, 0.1839], ["C", 0.8333, 0.1667, 0.1839], ["Si", 1.0, 0.5, 0.2265], ["Si", 0.1667, 0.8333, 0.2265], ["Si", 0.0, 0.0, 0.2265], ["Si", 0.1667, 0.3333, 0.2265], ["Si", 0.3333, 0.6667, 0.2265], ["Si", 0.3333, 0.1667, 0.2265], ["Si", 0.5, 0.5, 0.2265], ["Si", 0.6667, 0.8333, 0.2265], ["Si", 0.5, 1.0, 0.2265], ["Si", 0.6667, 0.3333, 0.2265], ["Si", 0.8333, 0.6667, 0.2265], ["Si", 0.8333, 0.1667, 0.2265], ["C", 0.1667, 0.6667, 0.2407], ["C", 0.3333, 0.0, 0.2407], ["C", 0.1667, 0.1667, 0.2407], ["C", 0.3333, 0.5, 0.2407], ["C", 0.5, 0.8333, 0.2407], ["C", 0.5, 0.3333, 0.2407], ["C", 0.6667, 0.6667, 0.2407], ["C", 0.8333, 0.0, 0.2407], ["C", 0.6667, 0.1667, 0.2407], ["C", 0.8333, 0.5, 0.2407], ["C", 0.0, 0.8333, 0.2407], ["C", 0.0, 0.3333, 0.2407], ["H", 0.1667, 0.6667, 0.2648], ["H", 0.3333, 0.0, 0.2648], ["H", 0.1667, 0.1667, 0.2648], ["H", 0.3333, 0.5, 0.2648], ["H", 0.5, 0.8333, 0.2648], ["H", 0.5, 0.3333, 0.2648], ["H", 0.6667, 0.6667, 0.2648], ["H", 0.8333, 0.0, 0.2648], ["H", 0.6667, 0.1667, 0.2648], ["H", 0.8333, 0.5, 0.2648], ["H", 0.0, 0.8333, 0.2648], ["H", 0.0, 0.3333, 0.2648], ["O", 0.9173, 0.9309, 0.785], ["O", 0.1684, 0.831, 0.9632], ["O", 0.6838, 0.3373, 0.964], ["O", 0.8063, 0.8404, 0.9151], ["Nb", 0.3695, 0.3566, 0.6773], ["Nb", 0.5553, 0.832, 0.8026], ["O", 0.6611, 0.8409, 0.9641], ["Nb", 0.4762, 0.3847, 0.8049], ["Y", 0.564, 0.6963, 0.929], ["O", 0.7268, 0.313, 0.7571], ["O", 0.1156, 0.5503, 0.7162], ["Nb", 0.8379, 0.4452, 0.6755], ["O", 0.5807, 0.723, 0.776], ["O", 0.834, 0.5462, 0.7108], ["O", 0.177, 0.2223, 0.9146], ["O", 0.837, 0.1756, 0.6523], ["O", 0.9859, 0.1922, 0.8131], ["O", 0.0086, 0.4917, 0.8188], ["O", 0.9771, 0.5984, 0.7635], ["O", 0.6713, 0.3356, 0.6523], ["Y", 0.987, 0.4871, 0.87], ["N", 0.4844, 0.4874, 0.9597], ["O", 0.5124, 0.3822, 0.8477], ["Y", 0.2541, 0.2916, 0.8666], ["O", 0.865, 0.317, 0.7034], ["O", 0.8329, 0.1787, 0.9605], ["O", 0.332, 0.6839, 0.6528], ["N", 0.3598, 0.9854, 0.9073], ["O", 0.7181, 0.9402, 0.83], ["O", 0.4891, 0.3873, 0.7115], ["O", 0.374, 0.5704, 0.7002], ["Nb", 0.3527, 0.3141, 0.9379], ["O", 0.4458, 0.2156, 0.7885], ["O", 0.4268, 0.882, 0.7864], ["Nb", 0.6506, 0.4198, 0.8834], ["N", 0.0166, 0.5111, 0.6549], ["O", 0.4157, 0.4245, 0.7635], ["O", 0.198, 0.9173, 0.7788], ["O", 0.8374, 0.2659, 0.8537], ["O", 0.2965, 0.3831, 0.8161], ["Nb", 0.2012, 0.5339, 0.6796], ["Y", 0.5472, 0.8025, 0.6898], ["Y", 0.208, 0.9166, 0.8644], ["O", 0.0242, 0.8241, 0.8278], ["N", 0.185, 0.6506, 0.9122], ["O", 0.3378, 0.1718, 0.9643], ["O", 0.9892, 0.3466, 0.9129], ["O", 0.6654, 0.5255, 0.7917], ["O", 0.454, 0.7088, 0.8387], ["O", 0.9949, 0.3233, 0.7655], ["O", 0.1552, 0.8439, 0.6541], ["O", 0.739, 0.0422, 0.891], ["Nb", 0.3284, 0.655, 0.8721], ["O", 0.0098, 0.1151, 0.8714], ["O", 0.907, 0.0738, 0.7296], ["Y", 0.529, 0.0836, 0.7592], ["O", 0.1805, 0.3474, 0.9637], ["O", 0.9895, 0.4822, 0.9629], ["Nb", 0.8759, 0.7143, 0.9206], ["O", 0.1537, 0.155, 0.7704], ["Y", 0.2176, 0.7563, 0.7472], ["Nb", 0.3085, 0.8403, 0.9358], ["O", 0.4974, 0.5045, 0.6512], ["Nb", 0.8575, 0.1083, 0.8504], ["Y", 0.9374, 0.7974, 0.6886], ["Nb", 0.5513, 0.0333, 0.8891], ["Y", 0.9746, 0.1627, 0.6839], ["O", 0.4825, 0.0153, 0.8523], ["O", 0.7073, 0.0325, 0.7756], ["Nb", 0.1313, 0.4242, 0.8046], ["O", 0.6692, 0.5893, 0.9003], ["N", 0.8454, 0.5065, 0.9106], ["Nb", 0.1141, 0.993, 0.8012], ["O", 0.044, 0.8181, 0.9], ["O", 0.2019, 0.2471, 0.7102], ["O", 0.844, 0.6741, 0.9625], ["O", 0.719, 0.7599, 0.7109], ["O", 0.3798, 0.1222, 0.7305], ["N", 0.3355, 0.5131, 0.9045], ["O", 0.2264, 0.0986, 0.8363], ["Y", 0.8895, 0.6089, 0.8082], ["O", 0.6566, 0.2436, 0.9022], ["Y", 0.6301, 0.5822, 0.7405], ["Nb", 0.3128, 0.2448, 0.7426], ["O", 0.4926, 0.9837, 0.6552], ["Nb", 0.9091, 0.4204, 0.7424], ["Y", 0.3277, 0.9851, 0.6858], ["O", 0.674, 0.8352, 0.6522], ["Y", 0.9361, 0.0851, 0.9248], ["O", 0.4484, 0.3133, 0.9015], ["O", 0.8347, 0.6345, 0.6533], ["O", 0.9896, 0.9962, 0.6564], ["O", 0.433, 0.8986, 0.7208], ["O", 0.1822, 0.4593, 0.8548], ["O", 0.0012, 0.0083, 0.9627], ["Nb", 0.183, 0.4916, 0.9309], ["O", 0.1301, 0.8454, 0.7142], ["O", 0.4702, 0.9657, 0.9628], ["N", 0.1771, 0.3595, 0.6579], ["O", 0.2008, 0.7124, 0.8561], ["Nb", 0.9035, 0.0912, 0.7701], ["N", 0.3438, 0.1928, 0.657], ["O", 0.326, 0.66, 0.9618], ["Nb", 0.8227, 0.3514, 0.9359], ["O", 0.472, 0.8158, 0.9015], ["O", 0.2347, 0.5714, 0.7803], ["O", 0.7921, 0.5009, 0.8521]]}, "definitions": "The barrier for holes is the channel's valence edge less the insulator's, and that for electrons is the insulator's conduction edge less the channel's. By our own rule, the glass's valence edge passes over one filled level for every 20 anions, which in oxides usually puts it 0.2 to 0.7 eV under the highest, and with nitrogen can put it further. Its conduction edge passes over up to as many empty levels that are spread over fewer than ten atoms.", "run_times": ["r²SCAN and HSE06 on the channel's crystal (8 atoms): 8 s on 16 vCPUs (Intel Xeon).", "melt, quench and vibrations of the glass with PET-MAD, 6 runs (105 atoms): 1,678 to 1,770 s each on 4 vCPUs (AMD EPYC).", "r²SCAN relaxation of the glass in the DFT code, 6 runs (105 atoms): 185 to 627 s each on 16 vCPUs (AMD EPYC, Intel Xeon).", "levels of the glass in the DFT code, once with HSE06 and twice with dielectric-dependent PBE0, 6 runs (105 atoms): 272 to 821 s each on 16 vCPUs (AMD EPYC, Intel Xeon).", "melt and quench of the insulator on the channel with PET-MAD, 10 runs (275 atoms): 678 to 1,442 s each on 16 vCPUs (AMD EPYC, Intel Xeon).", "r²SCAN relaxation of the stack in the DFT code, 10 runs (371 atoms): 176 to 492 s each on 16 vCPUs (AMD EPYC, Intel Xeon)."]}